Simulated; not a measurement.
{"formula": "Al2CO", "space_group": "I-42d", "property": "Pockels effect", "method": {"name": "r²SCAN perturbation theory for χ⁽²⁾, the Raman tensors, the Born charges and the vibrations at Γ, in a clamped cell at 0 K and at low optical frequency", "program": "The DFT code for χ⁽²⁾, the Raman tensors and the refractive indices for the vibrations, the Born charges and the clamped permittivity for the crystal's structure, with our own scripts for combining those by Veithen, Gonze and Ghosez's formula", "known_error": "In our tests on ten bulk crystals with gaps over 1.5 eV in r²SCAN, a main entry was typically 16% from the measured one and 0.6 to 1.3 times it, but three or four times off against films of AlN and GaN, and other entries were rougher."}, "notes": ["r is in Voigt's notation, with x, y and z along a, b and c. Symmetry gives the entries that aren't listed, and all change sign in the inverted crystal.", "Each largest value is over all polarisations of the light and directions of the field. The field's sense, which isn't given, is the one that makes r positive, and its parts' signs follow that.", "A field E changes the refractive index n by −n³rE/2.", "The remaining notes are on the crystal's structure and ground state.", "The gap in r²SCAN is typically 20 to 30% too narrow, by our tests."], "values": {"largest_r_pm_per_V": 0.64, "largest_n3r_pm_per_V": 7.38, "largest_n3r_over_the_permittivity_along_the_field_pm_per_V": 0.68, "of_the_largest_r": {"light_polarised": "at θ = 49° from z and φ = 45° from x", "field": "at θ = 68° from z and φ = 45° from x", "electrons_part_pm_per_V": -0.23, "ions_part_pm_per_V": 0.87, "clamped_permittivity_along_the_field": 10.8, "vibrations_that_give_most": [{"frequency_cm-1": 476, "part_pm_per_V": 0.26, "kinetic_energy": "78% on O and 21% on Al"}, {"frequency_cm-1": 311, "part_pm_per_V": 0.19, "kinetic_energy": "80% on Al and 16% on C"}, {"frequency_cm-1": 802, "part_pm_per_V": 0.16, "kinetic_energy": "77% on C and 21% on Al"}]}, "r_pm_per_V": {"r41": -0.6, "r63": -0.43}, "electrons_parts_pm_per_V": {"r41": 0.2, "r63": 0.2}, "ions_parts_pm_per_V": {"r41": -0.81, "r63": -0.63}, "refractive_indices_for_light_polarised": {"across c": 2.27, "along c": 2.236}}, "measured": ["Measured on Al2OC (hexagonal, P63mc): refractive index 2.11 (at 589 nm, in the basal plane).", "Measured on Al2OC (hexagonal, P63mc): refractive index 2.16 (at 589 nm, along c)."], "structure": {"cell": {"a": 4.413, "c": 9.179}, "sites": [["Al", "8d", 0.2392, 0.25, 0.125], ["C", "4a", 0, 0, 0], ["O", "4b", 0, 0, 0.5]], "relaxed_in": "r²SCAN", "starting_structure": "a calculated one from the Alexandria database"}, "ground_state": {"method": "r²SCAN", "program": "dft", "energy_above_hull_meV_per_atom": 102, "magnetic_order": "none"}, "notes_on_the_results": {"notes": ["The electrons' response keeps r²SCAN's own gap, which is about 2.4 eV on its k-mesh, though a mesh can miss the band edges. The cell is clamped, as above its acoustic resonances, so the part that a piezoelectric strain adds is left out.", "The product n³r is largest for about the same light and field as r.", "The ratio of n³r to the clamped permittivity along the field is largest for about the same light and field as r.", "The structure was relaxed with older ones, and in this build has forces of up to 0.02 eV/Å. The vibrations and the Born charges have the older ones too.", "The remaining notes are on the crystal's structure and ground state.", "Another structure of this formula, one from the Materials Project in space group Pna2_1, lies 20 meV per atom below the crystal."]}, "run_times": {"this_property": ["r²SCAN DFPT Γ-point phonons, permittivity and Born charges with their ground state (8 atoms, 144 k-points, further k-points of its own for the field's response): 8 s on 16 vCPUs (Intel Xeon).", "r²SCAN DFPT Raman tensors and χ⁽²⁾ with their ground state (8 atoms, 5×5×5 k-mesh, further k-points of its own for the field's response): 43 s on 16 vCPUs (Intel Xeon).", "Together these used 14 vCPU-minutes."]}}